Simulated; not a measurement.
{"formula": "BaSrZnWO6", "space_group": "F-43m", "property": "Raman spectrum", "method": {"name": "harmonic modes at Γ, from force constants, Born charges and Raman tensors by perturbation theory in r²SCAN, with Placzek's formula for a powder's areas at 532 nm and 300 K, off resonance", "program": "The DFT code, with our own scripts for the modes, their symmetries and their areas", "known_error": "In our tests on 40 insulators, half of 110 measured Raman lines were met within 1.4%, and nine in ten within 7%; none of those crystals had an imaginary mode at Γ."}, "notes": ["Strongest means of largest area. Widths aren't calculated, and a narrow line may stand taller.", "Only a few kinds of bond are examined in naming a mode's motion, so it may also stretch others.", "Polar modes are given at their transverse frequencies, with only the Raman area that is scattered within about 15 cm⁻¹ of those. Their longitudinal and oblique waves scatter at other frequencies, and are left out of the lines, the total and the shares.", "Stability away from Γ wasn't calculated.", "The values leave out spin–orbit coupling.", "The remaining notes are on the crystal's structure and ground state.", "In a wide-gap oxide of Ti, V, Nb, Ta, Mo or W, the gap in r²SCAN is typically 0 to 15% below the measured edge of absorption, by our tests."], "caution": "Some of these results are doubtful; see the notes after them.", "values": {"lines_allowed_by_symmetry": 8, "strongest_line_cm-1": null, "strongest_line_percent_of_area": null, "strongest_line_efficiency_1e-9_per_cm_per_sr": null, "total_efficiency_1e-9_per_cm_per_sr": null, "lines": [{"frequency_cm-1": 93, "symmetry": "T2", "area_percent_of_strongest": null, "kinetic_energy_and_motion": "Sr 79%"}, {"frequency_cm-1": 136, "symmetry": "T2", "area_percent_of_strongest": null, "kinetic_energy_and_motion": "Ba 75%"}, {"frequency_cm-1": 172, "symmetry": "T2", "area_percent_of_strongest": null, "kinetic_energy_and_motion": "Zn 75%, O 20%"}, {"frequency_cm-1": 292, "symmetry": "T2", "area_percent_of_strongest": null, "kinetic_energy_and_motion": "O 48%, W 44%"}, {"frequency_cm-1": 433, "symmetry": "T2", "area_percent_of_strongest": null, "kinetic_energy_and_motion": "O 100%"}, {"frequency_cm-1": 563, "symmetry": "E", "area_percent_of_strongest": null, "kinetic_energy_and_motion": "O 100%; stretches W–O"}, {"frequency_cm-1": 603, "symmetry": "T2", "area_percent_of_strongest": null, "kinetic_energy_and_motion": "O 97%; stretches W–O"}, {"frequency_cm-1": 840, "symmetry": "A1", "area_percent_of_strongest": null, "kinetic_energy_and_motion": "O 100%; stretches W–O"}], "optical_modes_by_where_symmetry_allows_them": {"Raman": "A1 + E", "Raman and infrared": "6T2", "neither Raman nor infrared": "2T1"}, "mean_electronic_permittivity": 4.47}, "structure": {"cell": {"a": 8.039}, "sites": [["Ba", "4a", 0, 0, 0], ["Sr", "4b", 0.5, 0.5, 0.5], ["Zn", "4c", 0.25, 0.25, 0.25], ["W", "4d", 0.75, 0.75, 0.75], ["O", "24g", 0.5111, 0.25, 0.25]], "relaxed_in": "r²SCAN", "starting_structure": "a calculated one from the Materials Project"}, "ground_state": {"method": "r²SCAN", "program": "dft", "energy_above_hull_meV_per_atom": 13, "magnetic_order": "none"}, "notes_on_the_results": {"notes": ["By the unsettled areas, the line of largest area, at 840 cm⁻¹ and of symmetry A1, has an efficiency of 275 × 10⁻⁹ per cm and steradian, and 55% of the area of all the transverse lines. Together, they have 504 × 10⁻⁹ per cm and steradian.", "No strongest line or area counts as a value, since the structure is unstable as calculated.", "In the vibration at 840 cm⁻¹, with the largest move of an atom taken as 0.1 Å, the first-order changes of length include +0.10 Å for W–O (1.92 Å long) and −0.10 Å for Zn–O (2.10 Å long).", "An imaginary frequency means that in r²SCAN the crystal would distort along that vibration. Moving the atoms along the vibration at 67i cm⁻¹ would lower the space group to I-4, R3 or Cm, or further, depending on how its components are combined.", "An imaginary mode, T1 at 67i cm⁻¹, isn't Raman-active, and so isn't among the lines."]}, "run_times": {"this_property": ["r²SCAN DFPT Γ-point phonons, permittivity and Born charges with their ground state (10 atoms, 4×4×4 k-mesh, further k-points of its own for the field's response): 41 s on 4 vCPUs (AMD EPYC).", "r²SCAN DFPT Raman tensors and χ⁽²⁾ with their ground state (10 atoms, 3×3×3 k-mesh, 4×4×4 k-mesh for the density and further k-points of its own for the field's response): 20 s on 16 vCPUs (AMD EPYC).", "Together these used 8.1 vCPU-minutes."]}}